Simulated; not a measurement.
{"formula": "ZnCoP2O7", "space_group": "P2_1/c", "property": "lattice thermal conductivity", "of": {"temperature_K": 300}, "method": {"name": "the phonons' Boltzmann equation with three-phonon, four-phonon and isotope scattering but none by spins, and wave-like tunnelling between branches, on forces from r²SCAN+U", "program": "The DFT code, phono3py 4.13 and FourPhonon 1.3, with our own scripts for the force constants", "known_error": "In our test of r²SCAN near 300 K on 44 crystals that are bonded in three dimensions, it lay typically 13% above single crystals' measured values and 50% above polycrystals', and one in ten was off by a factor of 2. None of those was a metal or a magnet, or held hydrogen."}, "notes": ["The crystal is taken as perfectly ordered, and any mixing of its elements on one kind of site, as in a solid solution, would usually lower the conductivity, and greatly if their masses differ widely.", "The conductivity is a mean over directions, for the perfect lattice as it is at 0 K, whether or not that survives to this temperature.", "The force constants were fitted to the forces in 70 randomly displaced supercells, with Born charges found by perturbation theory with PBEsol+U, on the crystal as relaxed in that, with a U of 3.32 eV on Co.", "The forces are those of the antiferromagnetic state that was calculated, at 0 K. Heat that the spins carry is left out, and so is their scattering of phonons. That scattering would lower the lattice's part, above all where the spins are disordered. In our test at 300 K, MnF₂, MnO and MnTe, and NiO and Fe₂O₃ with a U, came out at 0.7 to 1.4 times their measured conductivities, but Cr₂O₃ at 3.4 times.", "The strongest bonds set the cubic forces' share, which says little of a loosely held atom.", "The carriers' medians are weighted by the heat that each mode carries, and that of the free path needn't be the product of the other two. These medians follow whichever modes still carry the heat, so more scattering can raise them.", "Branches are counted from the lowest at each wavevector.", "The phonons' mesh has 125 wavevectors, and a listed mode's share of the heat is that of all its equivalent wavevectors together. The modes nearest Γ also stand for the longer waves that the mesh misses, so their shares, and those of the lowest frequencies, depend on the mesh.", "Tunnelling between branches is in the conductivity, and is left out of the shares of the heat and of the medians.", "An element's sites are numbered in the order in which the structure lists them.", "The heat capacity and the diffusivity too are the vibrations' alone.", "Wavevectors q are in the reciprocal axes of the conventional cell.", "The remaining notes are on the crystal's structure and ground state.", "In our tests on oxides, the gap in r²SCAN with a U missed measured ones by 0.5 eV on average, and was about as often too wide as too narrow.", "r²SCAN+U can choose the wrong magnetic order, or give one to a crystal that really has none."], "caution": "Some of these results are doubtful; see the notes after them.", "structure": {"cell": {"a": 6.991, "b": 8.36, "c": 9.011, "beta": 113.16}, "sites": [["Zn", "4e", 0.1947, 0.058, 0.3161], ["Co", "4e", 0.2685, 0.0737, 0.8926], ["P", "4e", 0.0321, 0.7236, 0.9681], ["P", "4e", 0.4385, 0.7318, 0.258], ["O", "4e", 0.0179, 0.0899, 0.6566], ["O", "4e", 0.0543, 0.6135, 0.3997], ["O", "4e", 0.1237, 0.2317, 0.4515], ["O", "4e", 0.2493, 0.6692, 0.0999], ["O", "4e", 0.3803, 0.2398, 0.2965], ["O", "4e", 0.385, 0.61, 0.8097], ["O", "4e", 0.474, 0.5985, 0.3818]], "relaxed_in": "r²SCAN+U (U = 2.3 eV on Co)", "starting_structure": "a calculated one from the Materials Project"}, "values": {"conductivity_W_per_m_K": 3.1, "conductivity_by_axis_W_per_m_K": {"a": 3.5, "b": 2.8, "c": 3.5}, "principal_conductivities_W_per_m_K": [2.6, 2.8, 3.9], "isotopically_pure_conductivity_W_per_m_K": 3.1, "conductivity_in_100_nm_grains_W_per_m_K": 2.4, "conductivity_by_axis_within_one_100_nm_grain_W_per_m_K": {"a": 2.6, "b": 2.3, "c": 2.5}, "frequency_below_which_heat_is_carried_in_100_nm_grains_cm-1": {"50%": 69, "90%": 199}, "percent_of_heat_by_the_lowest_three_branches_in_100_nm_grains": 62, "lattice_thermal_diffusivity_mm2_per_s": 1.2, "isochoric_heat_capacity_MJ_per_m3_K": 2.49, "heat_carriers": {"median_free_path_nm": 26, "median_speed_km_per_s": 3.2, "median_lifetime_ps": 6.5, "percent_of_heat_capacity_that_carries_half_the_heat": 0.55}, "frequency_below_which_heat_is_carried_cm-1": {"50%": 59, "90%": 169}, "percent_of_heat_by_frequency_cm-1": {"0 to 50": 37, "50 to 100": 42, "100 to 150": 8, "150 to 200": 5, "200 to 250": 2, "250 to 300": 1, "over 300": 4}, "percent_of_heat_by_branch": {"1": 34, "2": 28, "3": 10, "4": 5, "5": 2, "6": 1, "7 to 132": 21}, "modes_that_carry_the_most_heat": [{"branch": 1, "at": "q = (1/5, 0, −1/5)", "equivalent_wavevectors": 2, "frequency_cm-1": 35, "speed_km_per_s": 3.2, "lifetime_ps": 55, "percent_of_heat": 6.2}, {"branch": 2, "at": "q = (1/5, 1/5, −1/5)", "equivalent_wavevectors": 4, "frequency_cm-1": 49, "speed_km_per_s": 3.6, "lifetime_ps": 21, "percent_of_heat": 4.5}, {"branch": 2, "at": "q = (0, 0, 1/5)", "equivalent_wavevectors": 2, "frequency_cm-1": 31, "speed_km_per_s": 4.1, "lifetime_ps": 27, "percent_of_heat": 4.0}, {"branch": 1, "at": "q = (0, 0, 1/5)", "equivalent_wavevectors": 2, "frequency_cm-1": 30, "speed_km_per_s": 3.8, "lifetime_ps": 30, "percent_of_heat": 3.8}, {"branch": 1, "at": "q = (1/5, 1/5, 0)", "equivalent_wavevectors": 4, "frequency_cm-1": 48, "speed_km_per_s": 3.5, "lifetime_ps": 16, "percent_of_heat": 3.4}, {"branch": 3, "at": "q = (0, 0, 1/5)", "equivalent_wavevectors": 2, "frequency_cm-1": 52, "speed_km_per_s": 5.9, "lifetime_ps": 10, "percent_of_heat": 3.2}, {"branch": 1, "at": "q = (1/5, 1/5, −1/5)", "equivalent_wavevectors": 4, "frequency_cm-1": 41, "speed_km_per_s": 3.0, "lifetime_ps": 18, "percent_of_heat": 2.9}, {"branch": 1, "at": "q = (0, 1/5, 1/5)", "equivalent_wavevectors": 4, "frequency_cm-1": 37, "speed_km_per_s": 3.4, "lifetime_ps": 14, "percent_of_heat": 2.5}], "heat_capacity_weighted_anharmonic_linewidth_percent_of_frequency": 2.5, "cubic_forces_at_classical_thermal_displacements_percent_of_harmonic": 13, "four_phonon_percent_of_heat_carrying_phonons_scattering": 10, "tunnelling_percent_of_conductivity": 18}, "ground_state": {"method": "r²SCAN+U", "program": "dft", "energy_above_hull_meV_per_atom": 0, "magnetic_order": "antiferromagnetic"}, "notes_on_the_results": {"notes": ["Those differ slightly, which adds to the error of any difference between the runs, and can by itself fail a check.", "The direction of the lowest principal value lies 31° from the normal to b and c.", "The conductivity would be 10% higher without four-phonon scattering, and unchanged in the relaxation-time approximation.", "Our own correction for the longest sound waves, which phono3py's mesh samples poorly, gives 17% of the conductivity.", "The grains' walls are taken to scatter every phonon. The conductivity in grains includes 0.57 W/(m K) of tunnelling, which was calculated again with the walls' scattering added to the modes' widths. The values by axis within one grain include tunnelling.", "Tunnelling isn't calculated again for the mean values without four-phonon scattering and with one isotope of each element, but is held at 0.56 W/(m K).", "By the fitted force constants, the lowest optical mode at Γ is 71 cm⁻¹, with 46% of its kinetic energy on O (21% on O6 and 14% on O4), 30% on Zn, 14% on P (11% on P2) and 11% on Co; and the lowest mode of the waves that double the cell, at q = (0, 1/2, 0), is 60 cm⁻¹, with 39% of its kinetic energy on O, 22% on Zn, 21% on P (11% on P2) and 19% on Co. A mode can be low because its atoms are heavy, so these shares needn't show which atom is held most loosely.", "A separate calculation of its harmonic spectrum, by frozen waves, found no imaginary mode at its own wavevectors.", "The remaining notes are on the crystal's structure and ground state.", "Learned potentials relaxed some other structures of this formula and put them higher, and DFT didn't calculate them, so one may still be lower."]}, "run_times": {"this_property": ["Drawing of randomly displaced supercells: 7 s on 4 vCPUs (AMD EPYC).", "r²SCAN+U single point, 71 runs (spin-polarised): from 61 s (132 atoms, 2 k-points) to 12 min (220 atoms, 4 k-points) on 16 vCPUs (AMD EPYC), summing to 4.4 h.", "r²SCAN+U single point, with its SCF unconverged, 2 runs (220 atoms, 2 k-points, spin-polarised): 27 to 28 min each on 16 vCPUs (AMD EPYC).", "r²SCAN+U single point, 2 runs (220 atoms, 2 k-points, spin-polarised): 47 to 91 min each on 32 vCPUs (Intel Xeon).", "r²SCAN+U single point (176 atoms, 2 k-points, spin-polarised): 15 min on 16 vCPUs (AMD EPYC).", "PBEsol+U single point, 3 runs (44 atoms, spin-polarised): from 19 s (24 k-points) to 41 s (72 k-points) on 16 vCPUs (AMD EPYC), summing to 88 s.", "PBEsol+U search for the lowest filling of the orbitals (44 atoms, 6 k-points, spin-polarised, light settings): 9.4 min on 4 vCPUs (AMD EPYC).", "PBEsol+U relaxation (44 atoms, 24 k-points, spin-polarised, 7 steps): 47 s on 16 vCPUs (AMD EPYC).", "PBEsol+U single point with band energies, 2 runs (44 atoms, 72 k-points, spin-polarised): 97 s (bands at 67 k-points) and 2.3 min (bands at 108 k-points) on 16 vCPUs (AMD EPYC).", "PBEsol+U DFPT permittivity and Born charges with their ground state (44 atoms, 24 k-points, spin-polarised): 21 min on 16 vCPUs (AMD EPYC).", "phono3py and FourPhonon, phonon Boltzmann transport with three-phonon scattering and randomly sampled four-phonon processes, after a fit of force constants to given forces (44 atoms, 125 three-phonon q-points): 37 min on 16 vCPUs (Intel Xeon).", "Together these used 181 vCPU-hours."]}}